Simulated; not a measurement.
{"formula": "CuHg2BS4", "space_group": "I-4", "property": "point defect", "of": {"defect": "S on B's site"}, "method": {"name": "r²SCAN supercell at one k-point, searched from several starting structures in PBEsol, corrected for its size, and set against HSE06's band edges", "program": "VASP 6.6.1, with our DFT code for the band edges and the permittivity, and pydefect 0.10.1 for the correction"}, "notes": ["Charges from +3 to −1 were calculated, in a supercell of 48 atoms whose images lie 10.1 Å apart. There, at one mean-value k-point, away from Γ, VASP relaxed 20 defect structures with PBEsol, and then, with r²SCAN, the best at each charge that the defect held. A relaxation stops, often at its first step in the second functional, once it is predicted to gain under 4 meV more in the first or 8 meV in the second, and that gain is counted. One that runs out of steps may have up to 50 meV left. The size correction (after Kumagai and Oba) uses a static permittivity of 17.2 to 19.8 by axis, from our DFT code's perturbation theory with r²SCAN. That functional gives this crystal a direct gap of only 0.44 eV, so the permittivity is a rough one, from a coarse k-mesh that avoids the points of high symmetry.", "Only the nearest neighbours are listed, so longer bonds may be left out.", "The remaining notes are on the crystal's structure and ground state.", "r²SCAN puts Cu's and Ag's filled d levels too high, so such a compound's gap is typically 0.6 to 1.1 eV too narrow, and can close."], "caution": "Some of these results are doubtful; see the notes after them.", "structure": {"cell": {"a": 5.493, "c": 10.195}, "sites": [["Cu", "2a", 0, 0, 0], ["Hg", "2b", 0, 0, 0.5], ["Hg", "2c", 0, 0.5, 0.25], ["B", "2d", 0, 0.5, 0.75], ["S", "8g", 0.1786, 0.2794, 0.8638]], "relaxed_in": "r²SCAN", "starting_structure": "a calculated one from the Alexandria database"}, "values": {"host_band_gap_eV": 1.25, "stable_charges": null, "transition_levels": [{"charges": "+1/0", "above_valence_band_eV": null, "below_conduction_band_eV": null}, {"charges": "0/-1", "above_valence_band_eV": null, "below_conduction_band_eV": null}], "formation_energy_with_fermi_level_at_valence_band_top_eV": {"+1": 2.35, "0": null, "-1": 3.95}, "formation_energy_with_fermi_level_in_mid_gap_eV": null, "growth_for_these_energies": {"favours_the_defect": "most", "chemical_potentials_from_elements_at_0_K_eV": {"S": -0.36, "B": -0.71}, "in_equilibrium_with": ["the phases into which the crystal would decompose, in its place", "solid CuBS₂ from the Materials Project", "solid B₂S₃ from our own calculations", "solid Cu₃BS₄ from Alexandria"]}, "opposite_growth": {"chemical_potentials_from_elements_at_0_K_eV": {"S": -0.48, "B": -0.53}, "in_equilibrium_with": ["the phases into which the crystal would decompose, in its place", "elemental Hg", "solid HgS from the Materials Project", "solid B₂S₃ from our own calculations"], "adds_to_formation_energy_eV": 0.3}, "unpaired_electrons": {"+1": 0, "0": 1, "-1": 0}}, "ground_state": {"method": "r²SCAN", "program": "our DFT code", "energy_above_hull_meV_per_atom": 34, "magnetic_order": "none"}, "notes_on_the_results": {"notes": ["Aligned by the mean electrostatic potential, HSE06's valence-band top lies 0.59 eV below r²SCAN's, and its conduction-band bottom 0.21 eV above r²SCAN's, whose gap is 0.45 eV with the supercell's settings. These values leave out spin–orbit coupling, which hardly changes the ground state's gap. Unless it is said below, a deep level stays put while those edges move, so its depth changes by that edge's shift.", "It isn't clear whether one of its orbitals shifts with a band edge from r²SCAN to HSE06, which leaves its level (+2/+1) unsettled.", "At a charge of +2, with one unpaired electron and 53% of the atoms' spin on one S and one Cu, it has 3 S at 2.02 to 2.46 Å, where B had 4 S at 1.94 Å (of which 1 S is now 2.72 Å away), and lies 0.4 Å off the site. At a charge of +1, it has 3 S at 2.06 to 2.14 Å, where B had 4 S at 1.94 Å (of which 1 S is now 3.28 Å away), and lies 1.3 Å off the site. At a charge of −1, it has 2 S at 1.99 to 2.15 Å, where B had 4 S at 1.94 Å (of which 2 S are now 2.86 to 3.62 Å away), and lies 1.6 Å off the site.", "These energies put the crystal 34 meV per atom above its competing phases of other formulas, so it is taken as level with them, which narrows the chemical potentials' range or fixes them.", "The following capture's numbers are only for information, and aren't settled, since the energy of one of its two charges isn't. At a charge of −1 the defect can capture a hole from the valence-band top, which frees 0.69 eV. Its luminescence isn't settled, since with the atoms held the charge of 0 came out below its relaxed state, so these numbers are only for information. The relaxation is −0.08 eV within the cell, and 0.00 eV with the correction for its size, which would put the emission's peak at 0.69 eV. This capture is at the level (0/−1), 0.69 eV above the valence-band top and 0.57 eV below the conduction-band bottom. That isn't among the levels above, since the state at a charge of 0 misses being stable by 0.11 eV where it comes nearest. In that state, with one unpaired electron and 65% of the atoms' spin on three S and one Cu, it has 3 S at 2.14 to 2.41 Å, where B had 4 S at 1.94 Å (of which 1 S is now 3.06 Å away), and lies 1.0 Å off the site.", "The energy at a charge of +2 turns on whether one of its orbitals shifts with a band edge from r²SCAN to HSE06, so neither that nor its levels are settled. At a charge of 0 the search missed a lower structure, that of the next charge, so its energy and levels aren't settled. That charge may be the lowest in mid-gap, so the energy there isn't settled. Whether a charge more positive than +1 is stable isn't known, since that turns on an energy that this method can't give.", "These numbers aren't settled, and are only for information. The charges that came out stable are +2, +1 and −1. With the Fermi level at the valence-band top, the formation energy came out at 2.12 eV at a charge of +3, 2.07 eV at +2 and 3.26 eV at 0. Counted from the valence-band top, the runs put the level (+2/+1) at 0.28 eV and the level (+1/−1) at 0.80 eV. In mid-gap the formation energy came out at 2.98 eV."], "on_the_method": {"known_error": "This sort of defect wasn't checked systematically, but donors' levels deeper than 0.1 eV were 0.4 eV from measured ones on average, and anion vacancies' 0.6 eV; formation energies were 0.5 eV off for Schottky and Frenkel pairs, nearly all in halides, and a like calculation of neutral oxygen vacancies was 0.8 eV off."}}, "run_times": {"this_property": ["Our DFT code, HSE06 single point with band energies (8 atoms, 5×5×5 k-mesh, bands at 2 k-points): 1.9 min on 16 vCPUs (Intel Xeon).", "Our DFT code, r²SCAN single point with band energies (8 atoms, 128 k-points, bands at 4 k-points): 4 s on 4 vCPUs (AMD EPYC 9R45).", "Our DFT code, r²SCAN DFPT permittivity and Born charges with their ground state (8 atoms, 4×4×4 k-mesh): 3.5 min on 4 vCPUs (AMD EPYC 9R14).", "Our DFT code, r²SCAN DFPT Γ-point phonons with their ground state (8 atoms, 4×4×4 k-mesh): 15 min on 4 vCPUs (AMD EPYC 9R45).", "pydefect, finite-size charge corrections, 22 runs: 2 to 3 s each on 4 vCPUs, summing to 46 s.", "Its runs, timed or not, include those on the perfect crystal, and any on an element, but not those behind its hull of competing phases."]}}